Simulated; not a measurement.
{"formula": "Cs2MnF5", "space_group": "P4/mmm", "property": "relaxed structure and formation energy", "method": {"name": "r²SCAN+U (U = 1.7 eV on Mn)", "program": "dft", "known_error": "On oxides and halides with a U in our tests, it missed measured formation enthalpies by 0.03 eV per atom and volumes by 1% on average. Its competing phases and elements may have used one too. Put on one zero, their energies agreed within 0.13 meV per atom in nine of ten, but about one magnetic run in fifty ended in another state."}, "notes": ["A learned potential took the relaxation's first steps, and DFT finished it. No distortion of lower symmetry was looked for, except any that an order of spins or orbitals brings, so the crystal may be unstable against one.", "The hull is built from a list of measured and predicted phases of these elements, in the same method. Most of those were relaxed by a learned potential and then loosely by DFT, which in a few left the potential's cell as it was.", "The energies of the metals with a U, and of O₂, F₂ and Cl₂, each have a shift that is fitted to measured formation enthalpies.", "In our tests on fluorides of Cr and Co, the method favoured the metal's higher valence by about 0.2 eV per metal atom, which bears on the energy above the hull.", "A label such as F1 counts that element's sites, in the structure's order.", "The formation energy is relative to bcc Cs, Mn's fitted energy and F₂'s fitted energy.", "Its gap is called direct or indirect in the zone of the magnetic cell, which is twice as large as the crystal's primitive cell and folds its bands.", "In our tests on five chlorides and bromides, the gap in r²SCAN with a U was up to 1.5 eV too narrow. We have tested no fluoride, whose gap may be several eV too narrow.", "r²SCAN+U can choose the wrong magnetic order, or give one to a crystal that really has none."], "caution": "Some of these results are doubtful; see the notes after them.", "values": {"formation_energy_eV_per_atom": -3.012, "energy_above_hull_meV_per_atom": 0, "band_gap_eV": 2.37, "gap_is_direct": false, "least_direct_gap_eV": 2.39, "density_g_per_cm3": 3.97, "volume_Å3_per_atom": 21.73, "magnetic_order": "antiferromagnetic", "kind_of_order_is_decided_in_this_method": true, "net_moment_μB_per_formula_unit": 0.0, "dimensions_of_bonding": 3, "is_polar": false, "nearest_neighbours_Å": {"Mn–F": 1.87, "Cs–F": 3.13}, "neighbours": {"Cs": "10 F (8 at 3.13 and 2 at 3.19 Å)", "Mn": "6 F (4 at 1.87 and 2 at 2.13 Å) [MnF₆ octahedron, uneven bonds]", "F1": "2 Mn at 2.13 Å (180° apart) and 4 Cs at 3.19 Å", "F2": "1 Mn at 1.87 Å and 4 Cs at 3.13 Å"}, "shortest_distances_of_other_pairs_Å": {"Cs–Mn": 3.84}, "lowest_mixture_of_other_formulas": [{"formula": "Cs3MnF6", "space_group": "P4/mnc", "share_of_atoms": 0.417, "formation_energy_eV_per_atom": -2.976, "structure_is_by_analogy": true}, {"formula": "Cs4Mn3F12", "space_group": "I4_1/amd", "share_of_atoms": 0.396, "formation_energy_eV_per_atom": -3.006, "structure_is_by_analogy": true}, {"formula": "Cs2MnF6", "space_group": "Fm-3m", "share_of_atoms": 0.188, "formation_energy_eV_per_atom": -2.954, "structure_is_from": "the Materials Project"}], "energy_above_that_mixture_meV_per_atom": -28}, "structure": {"cell": {"a": 6.382, "c": 4.268}, "sites": [["Cs", "2e", 0, 0.5, 0.5], ["Mn", "1a", 0, 0, 0], ["F", "1b", 0, 0, 0.5], ["F", "4j", 0.2068, 0.2068, 0]], "relaxed_in": "r²SCAN+U (U = 1.7 eV on Mn)", "before_relaxation": {"source": "a calculated one from the Materials Project", "space_group": "P4/mmm", "cell": {"a": 6.344, "c": 4.269}, "sites": [["Cs", "2e", 0, 0.5, 0.5], ["Mn", "1a", 0, 0, 0], ["F", "1b", 0, 0, 0.5], ["F", "4j", 0.208, 0.208, 0]]}}, "notes_on_the_results": {"notes": ["Through its 6 F, Mn shares corners with 2 Mn (Mn–F–Mn 180°). That count leaves out Cs.", "An estimate puts this formula's other structure higher. It rests on a stored DFT result in the DFT code's r²SCAN+U+rVV10, shifted by a fit to the scale of the DFT code's r²SCAN+U. Only the shift depends on a structure that a learned potential relaxed. The nearest is in space group C2/c, and is estimated to lie about 30 meV per atom higher.", "The relaxed crystal is itself among the listed phases, one from the Materials Project, and the Materials Project or the COD lists a sample in its space group.", "Occupations of the d shells' natural orbitals, out of 1 for each spin, with U = 1.7 eV on Mn: Mn, majority 1.00 × 2, 0.99, 0.98, 0.36 and minority 0.22, 0.13, 0.09, 0.06 × 2.", "The electrons with a U may settle in several states, and this is the lowest that a search found in this cell."]}, "run_times": {"relaxation_and_ground_state": ["r²SCAN+U single point, 16 runs (spin-polarised): from 6 s (8 atoms, 48 k-points) to 19 s (16 atoms, 5×5×5 k-mesh) on 4 vCPUs (AMD EPYC), summing to 2.9 min.", "r²SCAN+U search for the lowest filling of the orbitals, 2 runs (spin-polarised, light settings): 6 s (8 atoms, 16 k-points) and 7 s (16 atoms, 2×2×2 k-mesh) on 4 vCPUs (AMD EPYC).", "r²SCAN+U relaxation (8 atoms, 48 k-points, spin-polarised, 5 steps): 16 s on 4 vCPUs (AMD EPYC).", "r²SCAN+U single point with band energies, 2 runs (16 atoms, 5×5×5 k-mesh, spin-polarised): 11 s (bands at 29 k-points) and 12 s (bands at 38 k-points) on 16 vCPUs (AMD EPYC).", "Together these used 20 vCPU-minutes."]}}